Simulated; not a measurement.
{"formula": "K5NaCl6", "space_group": "C2/m", "property": "refractive index and optical absorption", "method": {"name": "r²SCAN+rVV10 by independent particles, moved to HSE06's gap, without excitons, local fields, phonons or spin–orbit coupling", "program": "dft", "known_error": "In our tests on 54 crystals with direct gaps over 1.2 eV, it missed the refractive index measured below the gap by 3% on average, while Abbe numbers were about a quarter too high, and absorption near the edge was often only half the measured."}, "notes": ["The onsets rest on HSE06's gap, which is too narrow in such halides, and leave out excitons, which lower a real edge and so take back part of that error. In our tests on five, that gap lay from 1.5 eV under the measured edge of absorption to 0.3 above it.", "The remaining notes are on the crystal's structure and ground state.", "The gap of a halide in r²SCAN+rVV10 is typically 25 to 35% too narrow, by our tests."], "structure": {"cell": {"a": 7.516, "b": 13.01, "c": 7.505, "beta": 109.55}, "sites": [["K", "2a", 0, 0, 0], ["K", "4g", 0, 0.3302, 0], ["K", "4h", 0, 0.166, 0.5], ["Na", "2d", 0, 0.5, 0.5], ["Cl", "4i", 0.2644, 0, 0.7402], ["Cl", "8j", 0.2383, 0.3415, 0.7399]], "relaxed_in": "r²SCAN+rVV10", "starting_structure": "a calculated one from the Alexandria database"}, "values": {"refractive_index_at_long_wavelengths": 1.55, "electronic_permittivity": 2.41, "refractive_index_at_589_nm": 1.57, "birefringence_at_long_wavelengths": 0.0, "birefringence_at_589_nm": 0.0, "abbe_number": 51, "onset_of_direct_absorption_at_1_per_μm_eV": 6.54, "onset_above_band_gap_eV": 0.02, "onset_of_direct_absorption_at_10_per_μm_eV": 7.24, "direct_absorption_at_589_nm_per_μm": 0, "efficiency_of_an_ideal_solar_cell_0.5_μm_thick_by_direct_absorption_percent": 0.0}, "ground_state": {"method": "r²SCAN+rVV10", "program": "dft", "energy_above_hull_meV_per_atom": 14, "magnetic_order": "none"}, "notes_on_the_results": {"notes": ["Every transition is moved up by 0.77 eV, which makes the least direct gap 6.53 eV, as in HSE06. That is also its band gap.", "The transition across r²SCAN+rVV10's least direct gap, at Γ, is allowed: its Kane energy 2|p|²/m is 6.99 eV, as a mean over polarisations. That is summed over the 3 transitions within about 0.03 eV of the lowest.", "The polarisations' onsets lie close together: their spread, from where one reaches 1 per μm to where all do, is 0.01 eV.", "Up to 14 eV, the mean ε₂, smoothed by 0.1 eV, has peaks of 3.8 at 9.1 eV and 4.3 at 12.0 eV."]}, "run_times": {"this_property": ["HSE06 single point with band energies (12 atoms, 3×3×3 k-mesh, bands at 5 k-points): 11 s on 16 vCPUs (AMD EPYC).", "r²SCAN+rVV10 single point with independent-particle optics (12 atoms, 60 k-points, 115 bands, k·p interpolation between the k-points): 50 s on 4 vCPUs (AMD EPYC).", "r²SCAN+rVV10 single point with independent-particle optics (12 atoms, 60 k-points, 1 k-point for the optics, 39 empty bands): 23 s on 4 vCPUs (AMD EPYC).", "Together these used 7.8 vCPU-minutes."]}}